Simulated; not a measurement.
{"formula": "Ag2Al2Se3S", "space_group": "C2", "property": "point defect", "of": {"defect": "F on S's site"}, "method": {"name": "r²SCAN supercell at one k-point, searched from several starting structures in PBEsol, corrected for its size, and set against HSE06's band edges", "program": "VASP 6.6.1, with our DFT code for the band edges and the permittivity, and pydefect 0.10.1 for the correction", "known_error": "Twenty donors' levels were 0.15 eV from measured ones on average, but the seven deeper than 0.1 eV were 0.4 off and the worst 1.4; formation energies were 0.5 eV off for Schottky and Frenkel pairs, nearly all in halides, and a like calculation of neutral oxygen vacancies was 0.8 eV off."}, "notes": ["Charges from +1 to −1 were calculated, in a supercell of 48 atoms whose images lie 10.9 Å apart. There, at one mean-value k-point, away from Γ, VASP relaxed eleven defect structures with PBEsol, and then, with r²SCAN, the best at each charge that the defect held. A relaxation stops, often at its first step in the second functional, once it is predicted to gain under 4 meV more in the first or 8 meV in the second, and that gain is counted. One that runs out of steps may have up to 50 meV left. The size correction (after Kumagai and Oba) uses a static permittivity of 8.0 to 8.5 by axis.", "F₂ is taken as no richer than at 1000 K and 1 bar, and all else is at 0 K.", "The remaining notes are on the crystal's structure and ground state.", "r²SCAN puts Cu's and Ag's filled d levels too high, so such a compound's gap is typically 0.6 to 1.1 eV too narrow, and can close."], "caution": "Some of these results are doubtful; see the notes after them.", "structure": {"cell": {"a": 12.223, "b": 5.982, "c": 5.883, "beta": 118.28}, "sites": [["Ag", "4c", 0.1158, 0, 0.8415], ["Al", "4c", 0.1233, 0.489, 0.3775], ["Se", "2a", 0, 0.7069, 0], ["Se", "4c", 0.2539, 0.7348, 0.7204], ["S", "2b", 0, 0.296, 0.5]], "relaxed_in": "r²SCAN", "starting_structure": "a calculated one from the Open Quantum Materials Database"}, "values": {"host_band_gap_eV": 2.5, "stable_charges": [1, -1], "transition_levels": [{"charges": "+1/-1", "above_valence_band_eV": 1.75, "below_conduction_band_eV": 0.76}], "formation_energy_with_fermi_level_at_valence_band_top_eV": {"+1": 0.35, "0": 2.51, "-1": 3.85}, "formation_energy_with_fermi_level_in_mid_gap_eV": 1.61, "growth_for_these_energies": {"favours_the_defect": "most", "chemical_potentials_from_elements_at_0_K_eV": {"F": -4.67, "S": -1.08}, "in_equilibrium_with": ["elemental Ag", "solid AgAlS₂ from the Materials Project", "solid AlF₃ from the Materials Project", "solid Al₂S₃ from the Materials Project"]}, "capture_of_a_carrier": {"charge_before": -1, "captures": "hole", "zero_phonon_line_eV": 1.34, "relaxation_energy_eV": 0.43, "mean_phonon_energy_meV": 24, "huang_rhys_factor": 18.2, "classical_barrier_to_nonradiative_capture_eV": 0.47, "emission_peak_if_radiative_eV": 0.9, "emission_width_at_300_K_eV": 0.36}}, "ground_state": {"method": "r²SCAN", "program": "our DFT code", "energy_above_hull_meV_per_atom": 3, "magnetic_order": "none"}, "notes_on_the_results": {"notes": ["Aligned by the mean electrostatic potential, HSE06's valence-band top lies 0.45 eV below r²SCAN's, and its conduction-band bottom 0.11 eV above r²SCAN's, whose gap is 1.95 eV with the supercell's settings. Unless it is said below, a deep level stays put while those edges move, so its depth changes by that edge's shift.", "The level (+1/−1) takes more than one electron at once (negative U), and there the charge 0 lies 0.41 eV higher.", "At a charge of +1, it has 2 Al at 1.86 Å, where S had 2 Al at 2.27 Å and 2 Ag at 2.55 Å (of which 2 Ag are now 4.07 to 4.10 Å away), and lies 0.8 Å off the site, and 2 Ag atoms have moved 0.9 Å away from the defect's site. At a charge of −1, it has 2 Al at 1.76 to 1.95 Å, where S had 2 Al at 2.27 Å and 2 Ag at 2.55 Å (of which 2 Ag are now 3.11 to 3.16 Å away), and lies 1.4 Å off the site, and one Al atom has moved 0.7 Å towards the defect's site.", "These energies put the crystal 3 meV per atom above its competing phases of other formulas, which is within the functional's error, so it is taken as level with them, which narrows the chemical potentials' range or fixes them.", "At a charge of −1 the defect can capture a hole from the valence-band top, which frees 1.34 eV. The atoms then move, by 4.9 amu^½ Å in mass-weighted distance, and give 0.43 eV to phonons, so the emission peaks at 0.90 eV. Of that relaxation, 0.08 eV is the correction for the cell's size, mostly for the ions' polarisation beyond it. The motion and its forces are only those within the cell. By the forces that set off that motion, the phonons' mean energy is 24 meV, and so the Huang–Rhys factor is 18. That makes the band 0.24 eV wide at half its height in the cold, and 0.36 eV at 300 K. The two states' parabolas cross 0.47 eV up, which is the classical barrier to capture without light. Any error in HSE06's gap passes into these energies. This capture is at the level (0/−1), 1.34 eV above the valence-band top and 1.17 eV below the conduction-band bottom. That isn't among the levels above, since the state at a charge of 0 misses being stable by 0.41 eV where it comes nearest. In that state, with one unpaired electron and 65% of the atoms' spin on two Ag, two Se and one Al, it has 2 Al at 1.79 to 1.93 Å, where S had 2 Al at 2.27 Å and 2 Ag at 2.55 Å (of which 2 Ag are now 3.03 Å away), and lies 1.1 Å off the site. Stiff modes rule the phonons' mean energy, so the Huang–Rhys factor is a lower bound. In our tests in GaN, this method's emission peaks were 0.15 to 0.9 eV too low.", "These further numbers aren't settled. At a charge of 0 the search for a trapped electron found one that is bound by 0.19 eV, but only 19% of it lies on its leading atom. The distortion that traps the electron costs 1.28 eV, so that its light would peak at 1.03 eV.", "Only the nearest neighbours are listed, so longer bonds may be left out. HSE06 often makes so wide a gap too narrow, by a few tenths of an eV or, in the widest, by over 2 eV, so levels may lie further from one edge or both than is given, and one just inside the true gap may be missed. The edges' error also passes into the formation energies of charged states, and of those with a shallow or localised carrier."]}, "run_times": {"this_property": ["Our DFT code, r²SCAN single point (8 atoms, 60 k-points): 11 s on 4 vCPUs (AMD EPYC).", "Our DFT code, HSE06 single point with band energies (8 atoms, 60 k-points, bands at 3 k-points): 76 s on 16 vCPUs (AMD EPYC).", "Our DFT code, r²SCAN single point with band energies (8 atoms, 5×5×5 k-mesh, bands at 4 k-points): 15 s on 4 vCPUs (AMD EPYC).", "Our DFT code, r²SCAN DFPT Γ-point phonons, permittivity and Born charges with their ground state (8 atoms, 75 k-points, further k-points of its own for the field's response): 47 s on 16 vCPUs (AMD EPYC).", "pydefect, finite-size charge corrections, 14 runs: 2 to 3 s each on 4 vCPUs (AMD EPYC), summing to 33 s.", "Its runs, timed or not, include those on the perfect crystal, and any on an element, but not those behind its hull of competing phases."]}}